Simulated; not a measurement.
{"formula": "SnTa2O6", "space_group": "C2/m", "property": "band gap under pressure", "method": {"name": "r²SCAN, from cells of slightly less and more volume with the shape and atoms relaxed, at 0 K", "program": "dft", "known_error": "In our tests of r²SCAN on nine mostly stiff crystals without moments, the gap's dE/d ln V was on average 1.0 eV from the measured one and its dE/dP 7 meV per GPa, though a soft crystal's error per GPa can be many times that."}, "notes": ["The slopes leave out spin–orbit coupling, which can change them.", "The remaining notes are on the crystal's structure and ground state.", "The gap in r²SCAN is typically 20 to 30% too narrow, by our tests."], "values": {"gap_slope_with_pressure_meV_per_GPa": -83.8, "gap_slope_with_log_volume_eV": 7.91, "least_direct_gap_slope_with_log_volume_eV": 8.02, "hydrostatic_bulk_modulus_GPa": 94.5}, "structure": {"cell": {"a": 9.992, "b": 3.847, "c": 7.475, "beta": 114.89}, "sites": [["Sn", "2a", 0, 0, 0], ["Ta", "4i", 0.1765, 0, 0.6187], ["O", "4i", 0.0126, 0, 0.6768], ["O", "4i", 0.3002, 0, 0.4361], ["O", "4i", 0.3273, 0, 0.8654]], "relaxed_in": "r²SCAN", "starting_structure": "a calculated one from the Open Quantum Materials Database"}, "ground_state": {"method": "r²SCAN", "program": "dft", "energy_above_hull_meV_per_atom": 108, "band_gap_eV": 2.5, "band_gap_with_spin_orbit_eV": 2.47, "magnetic_order": "none"}, "notes_on_the_results": {"notes": ["With 2% less and more volume (steps of 0.02 in ln V), and the shape and atoms relaxed, the pressure changes by +1.98 and −1.80 GPa, which is a bulk modulus of 94.5 GPa. Each 1% of volume changes a by 0.31%, b by 0.16% and c by 0.58%, and the angles too.", "The r²SCAN gap changes by −162 meV when squeezed and by +155 meV when stretched, so dE/d ln V is 7.91 eV and dE/dP is −83.8 meV per GPa.", "The least direct gap changes by −163 meV when squeezed and by +158 meV when stretched, so its dE/d ln V is 8.02 eV and its dE/dP is −84.9 meV per GPa.", "The remaining notes are on the crystal's structure and ground state.", "The crystal lies 108 meV per atom above another structure of this formula, one from the Materials Project in space group C2/c."]}, "run_times": {"this_property": ["r²SCAN relaxation in a fixed cell, 9 runs (9 atoms, 288 k-points): from 8 s (1 step) to 15 s (5 steps) on 16 vCPUs (AMD EPYC), summing to 1.9 min.", "r²SCAN single point with band energies, 3 runs (9 atoms, 72 k-points): from 14 s (bands at 77 k-points) to 14 s (bands at 67 k-points) on 4 vCPUs (AMD EPYC), summing to 42 s.", "Together these used 32 vCPU-minutes."]}}